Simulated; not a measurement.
{"material": "amorphous Sr₂Y₂O₅ on GaN", "family": "amorphous insulators on GaN and silicon carbide", "design": {"channel": "GaN", "host": "Y", "guest": "Sr", "share": 0.5, "nitrogen": 0}, "what": "one cell of amorphous Sr₂Y₂O₅", "formula": "Sr22Y22O55", "method": "Quenched from the melt with the learned potential PET-MAD, which also gave the vibrations, and relaxed with its cell in r²SCAN (our DFT code). The gap with vibrations is from one snapshot, so its difference from the gap at rest is noisy. A gap is at Γ. It passes over one filled level for every 20 anions, and up to as many empty ones that are spread over fewer than ten atoms. The optical permittivity is from r²SCAN in VASP.", "check_against_measurements": {"summary": "Barriers for holes were compared with 18 photoemission values from three groups, mostly of simple oxides on GaN. A change of insulator within one group's values was 0.63 eV off, against 1.03 eV for predicting no change, but among the metal oxides alone it was hardly better than predicting no change. Barriers for electrons failed the same check (1.6 eV off, no better than no change), and oxynitrides, the interface's own dipole and the other properties are unchecked.", "properties": {"barrier for holes": {"bar": "missed, with an error in a change of 0.63 eV, where 0.5 was allowed and predicting no change gives 1.03", "least_change_taken_as_resolved": "0.65 eV"}}, "failed": {"barrier for electrons": "an error in a change of 1.63 eV, against a bar of 0.50 and 1.60 for predicting no change"}}, "known_limit": "Against 12 measured cases on GaN and SiC, ten of this method's conduction edges were within about 0.8 eV, as often high as low. MgO's was about 3 eV too low, and that of an oxide of Al and Ti 1.5 eV too high. So a change in the barrier for electrons between insulators was no better than predicting none.", "caveats": ["By our own rule, a cell is partly crystallised if its cations' strongest Bragg peak is over half a perfect crystal's. Glassy ones have 0.15 to 0.4 of it, and some lie between.", "The hybrid's gaps of these glasses can miss those of real films by about 2 eV either way. Silica's is 9.9 eV against a measured 8.9 (Afanas'ev and Stesmans, 2000), and MgO's barriers on GaN are 2.3 eV for holes and 0.1 for electrons, against a measured 1.2 and 2.8 (Supardan and colleagues, 2019)."], "quench_ps": 13.8, "partly_crystallised": false, "density_g_cm3": 4.647, "optical_permittivity_zz": 3.521, "gap_ev": {"r2scan": 3.51, "hse06": 4.428, "dielectric_dependent_pbe0": 5.449, "dielectric_dependent_pbe0_with_vibrations": 5.252}, "cations": {"Sr": {"anions_around": 5.5, "median_bond_angstrom": 2.516}, "Y": {"anions_around": 5.545, "median_bond_angstrom": 2.253}}, "largest_force_left_ev_angstrom": 0.025, "structure_from_learned_potential": {"lattice_angstrom": [[11.999, 0.0, 0.0], [0.0, 11.999, 0.0], [0.0, 0.0, 11.999]], "sites_fractional": [["O", 0.8089, 0.7136, 0.0849], ["Sr", 0.6259, 0.1308, 0.5339], ["Sr", 0.9479, 0.6787, 0.9482], ["O", 0.7739, 0.0407, 0.8507], ["O", 0.0338, 0.4216, 0.4879], ["Y", 0.4196, 0.4822, 0.1429], ["O", 0.3258, 0.9707, 0.2204], ["Sr", 0.928, 0.2691, 0.1271], ["Y", 0.3546, 0.9924, 0.9176], ["O", 0.5382, 0.6481, 0.5304], ["Sr", 0.1175, 0.2907, 0.3221], ["O", 0.6243, 0.2282, 0.7508], ["O", 0.5697, 0.7842, 0.0231], ["O", 0.5223, 0.39, 0.571], ["O", 0.1486, 0.6511, 0.9785], ["Sr", 0.2715, 0.2483, 0.0355], ["O", 0.4501, 0.8803, 0.8056], ["O", 0.0074, 0.4226, 0.2337], ["Sr", 0.9343, 0.0757, 0.4822], ["O", 0.8014, 0.9622, 0.3847], ["Y", 0.6364, 0.3438, 0.207], ["Sr", 0.6367, 0.7265, 0.6899], ["O", 0.9042, 0.2071, 0.3286], ["O", 0.8062, 0.6862, 0.7848], ["Y", 0.3981, 0.6836, 0.3969], ["O", 0.313, 0.1614, 0.8572], ["O", 0.043, 0.6574, 0.1931], ["O", 0.1151, 0.1763, 0.1458], ["Y", 0.75, 0.0865, 0.2516], ["Y", 0.8628, 0.353, 0.4419], ["Sr", 0.1347, 0.5603, 0.3575], ["Y", 0.6472, 0.8569, 0.3943], ["O", 0.7526, 0.435, 0.3174], ["O", 0.3783, 0.5626, 0.9898], ["O", 0.1602, 0.3949, 0.9639], ["O", 0.6181, 0.4853, 0.0883], ["O", 0.1737, 0.9843, 0.893], ["Sr", 0.8648, 0.5567, 0.2032], ["O", 0.2424, 0.7209, 0.3084], ["O", 0.0007, 0.2026, 0.8685], ["O", 0.9287, 0.4714, 0.0131], ["Y", 0.8437, 0.1759, 0.7557], ["Sr", 0.7216, 0.5225, 0.9183], ["O", 0.2934, 0.5125, 0.4991], ["Y", 0.1399, 0.1071, 0.7637], ["Sr", 0.4531, 0.13, 0.2488], ["Sr", 0.7481, 0.8779, 0.9778], ["O", 0.7752, 0.4889, 0.5493], ["Y", 0.2593, 0.107, 0.5126], ["Y", 0.175, 0.4127, 0.6115], ["O", 0.4799, 0.0489, 0.0387], ["Sr", 0.6302, 0.1535, 0.9464], ["O", 0.9723, 0.0657, 0.6796], ["O", 0.079, 0.9053, 0.161], ["Y", 0.9956, 0.3833, 0.8686], ["Y", 0.6769, 0.3887, 0.6751], ["O", 0.969, 0.858, 0.8909], ["O", 0.8031, 0.2344, 0.5732], ["O", 0.2341, 0.9763, 0.6505], ["O", 0.3342, 0.8284, 0.0239], ["Y", 0.4337, 0.7234, 0.9177], ["Sr", 0.4134, 0.3646, 0.4042], ["O", 0.6127, 0.2156, 0.343], ["Y", 0.4309, 0.5421, 0.6483], ["O", 0.8341, 0.9889, 0.1248], ["Sr", 0.1608, 0.8387, 0.5027], ["O", 0.7423, 0.698, 0.3482], ["Sr", 0.6323, 0.6659, 0.1687], ["Sr", 0.8892, 0.8833, 0.7221], ["Y", 0.6567, 0.5543, 0.4265], ["Sr", 0.1578, 0.807, 0.7998], ["Sr", 0.0015, 0.0168, 0.9984], ["Sr", 0.4197, 0.2499, 0.7153], ["O", 0.6065, 0.9045, 0.5674], ["O", 0.2482, 0.4559, 0.2155], ["O", 0.7301, 0.2241, 0.1139], ["Y", 0.1898, 0.7684, 0.1372], ["Sr", 0.9018, 0.8319, 0.2321], ["O", 0.3525, 0.8066, 0.5174], ["O", 0.0812, 0.4941, 0.7492], ["Y", 0.4264, 0.9209, 0.6286], ["O", 0.4525, 0.3083, 0.151], ["O", 0.4316, 0.0979, 0.57], ["O", 0.2922, 0.1995, 0.3594], ["O", 0.5992, 0.9805, 0.2618], ["Sr", 0.9295, 0.5905, 0.6467], ["Y", 0.1675, 0.0344, 0.246], ["O", 0.5049, 0.5216, 0.3083], ["O", 0.1966, 0.2324, 0.6231], ["O", 0.1192, 0.0228, 0.4205], ["Y", 0.2457, 0.5292, 0.864], ["O", 0.0324, 0.7634, 0.6345], ["O", 0.3175, 0.424, 0.7307], ["Y", 0.4738, 0.8923, 0.1492], ["Y", 0.1072, 0.5025, 0.1016], ["O", 0.51, 0.7728, 0.2894], ["O", 0.8241, 0.3753, 0.7974], ["O", 0.5864, 0.5375, 0.76], ["O", 0.3354, 0.6612, 0.769]]}, "structure_after_r2scan": {"lattice_angstrom": [[11.907, 0.353, 0.247], [0.353, 12.278, -0.368], [0.247, -0.368, 11.672]], "sites_fractional": [["O", 0.8037, 0.7023, 0.0714], ["Sr", 0.6276, 0.1599, 0.5199], ["Sr", 0.9524, 0.668, 0.9221], ["O", 0.7829, 0.0289, 0.8507], ["O", 0.0395, 0.4248, 0.496], ["Y", 0.4161, 0.4866, 0.1502], ["O", 0.3318, 0.9977, 0.2997], ["Sr", 0.9402, 0.2569, 0.1177], ["Y", 0.3387, 0.9872, 0.9243], ["O", 0.5297, 0.6286, 0.5428], ["Sr", 0.141, 0.3001, 0.3214], ["O", 0.6429, 0.2263, 0.7595], ["O", 0.5564, 0.7907, 0.0323], ["O", 0.5308, 0.3677, 0.5855], ["O", 0.1277, 0.6318, 0.0035], ["Sr", 0.289, 0.2504, 0.031], ["O", 0.4366, 0.8692, 0.8054], ["O", 0.9904, 0.4095, 0.2484], ["Sr", 0.9322, 0.0909, 0.4726], ["O", 0.7965, 0.9739, 0.3853], ["Y", 0.644, 0.3445, 0.1894], ["Sr", 0.6206, 0.7249, 0.6991], ["O", 0.8878, 0.2014, 0.3105], ["O", 0.8008, 0.7015, 0.7752], ["Y", 0.4017, 0.6839, 0.4141], ["O", 0.319, 0.1446, 0.8503], ["O", 0.0375, 0.6494, 0.2265], ["O", 0.1402, 0.1758, 0.1431], ["Y", 0.7514, 0.0862, 0.2402], ["Y", 0.8728, 0.3592, 0.4198], ["Sr", 0.1286, 0.586, 0.3975], ["Y", 0.6492, 0.8687, 0.3936], ["O", 0.7491, 0.4378, 0.3074], ["O", 0.3565, 0.5923, 0.0235], ["O", 0.1639, 0.3903, 0.9671], ["O", 0.6117, 0.4883, 0.0842], ["O", 0.1699, 0.9761, 0.8708], ["Sr", 0.8597, 0.5605, 0.2032], ["O", 0.2517, 0.7173, 0.3156], ["O", 0.993, 0.1993, 0.8741], ["O", 0.9285, 0.4655, 0.0172], ["Y", 0.841, 0.1727, 0.7612], ["Sr", 0.7257, 0.5267, 0.9217], ["O", 0.2993, 0.5134, 0.5173], ["Y", 0.1414, 0.1046, 0.7509], ["Sr", 0.4543, 0.1501, 0.2502], ["Sr", 0.7373, 0.8599, 0.9701], ["O", 0.7776, 0.4924, 0.5436], ["Y", 0.2762, 0.1115, 0.4893], ["Y", 0.1842, 0.4073, 0.615], ["O", 0.4439, 0.0542, 0.0593], ["Sr", 0.6204, 0.1391, 0.9447], ["O", 0.9699, 0.0587, 0.6719], ["O", 0.0808, 0.8869, 0.1765], ["Y", 0.0011, 0.3774, 0.8668], ["Y", 0.6913, 0.3856, 0.6738], ["O", 0.9914, 0.8321, 0.8507], ["O", 0.8077, 0.2479, 0.5664], ["O", 0.2329, 0.9884, 0.6216], ["O", 0.317, 0.8453, 0.0536], ["Y", 0.419, 0.7289, 0.9342], ["Sr", 0.4364, 0.3827, 0.4115], ["O", 0.6132, 0.2312, 0.3302], ["Y", 0.4333, 0.5313, 0.665], ["O", 0.8321, 0.9677, 0.1135], ["Sr", 0.166, 0.8635, 0.4621], ["O", 0.7404, 0.7028, 0.3454], ["Sr", 0.6211, 0.6698, 0.1691], ["Sr", 0.8894, 0.8762, 0.6963], ["Y", 0.6639, 0.5648, 0.4249], ["Sr", 0.1795, 0.8024, 0.7371], ["Sr", 0.9835, 0.9937, 0.9651], ["Sr", 0.4226, 0.2436, 0.7169], ["O", 0.6011, 0.8778, 0.5718], ["O", 0.2442, 0.4502, 0.2209], ["O", 0.7369, 0.2115, 0.0955], ["Y", 0.1867, 0.7393, 0.1437], ["Sr", 0.8995, 0.8248, 0.2311], ["O", 0.3329, 0.7943, 0.5502], ["O", 0.0801, 0.5031, 0.7604], ["Y", 0.4229, 0.9251, 0.6273], ["O", 0.4641, 0.3139, 0.136], ["O", 0.4445, 0.0909, 0.5647], ["O", 0.3156, 0.2447, 0.388], ["O", 0.5966, 0.9886, 0.2596], ["Sr", 0.9323, 0.5847, 0.6343], ["Y", 0.1716, 0.0258, 0.2244], ["O", 0.5047, 0.5375, 0.3079], ["O", 0.1999, 0.2314, 0.6299], ["O", 0.1195, 0.0672, 0.3982], ["Y", 0.238, 0.5302, 0.8797], ["O", 0.0433, 0.7444, 0.5693], ["O", 0.3201, 0.4178, 0.7435], ["Y", 0.4567, 0.9032, 0.1768], ["Y", 0.0972, 0.4912, 0.1205], ["O", 0.5059, 0.7861, 0.3092], ["O", 0.8326, 0.3799, 0.7954], ["O", 0.5888, 0.5372, 0.7698], ["O", 0.3285, 0.6539, 0.7877]]}, "run_times": ["r²SCAN and HSE06 on the channel's crystal in our DFT code (4 atoms): 11 s on 16 vCPUs (Intel Xeon).", "melt, quench and vibrations of the glass with PET-MAD, 6 runs (99 atoms): 1,031 to 2,502 s each on 4 vCPUs (AMD EPYC).", "r²SCAN relaxation of the glass in our DFT code, 6 runs (99 atoms): 324 to 626 s each on 16 vCPUs (AMD EPYC, Intel Xeon).", "levels of the glass in our DFT code, once with HSE06 and twice with dielectric-dependent PBE0, 6 runs (99 atoms): 222 to 485 s each on 16 vCPUs (AMD EPYC, Intel Xeon).", "melt and quench of the insulator on the channel with PET-MAD, 10 runs (285 atoms): 1,212 to 2,802 s each on 16 vCPUs (AMD EPYC).", "r²SCAN relaxation of the stack in our DFT code, 10 runs (375 atoms): 460 to 1,153 s each on 16 vCPUs (AMD EPYC, Intel Xeon)."]}